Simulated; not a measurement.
{"formula": "LiTlNpCl5", "space_group": "C2/c", "property": "refractive index and optical absorption", "method": {"name": "r²SCAN+rVV10 by independent particles, moved to HSE06's gap, without excitons, local fields, phonons or spin–orbit coupling", "program": "dft", "known_error": "We have no test on magnets, and in our tests on 54 other crystals with direct gaps over 1.2 eV, it missed the refractive index measured below the gap by 3% on average."}, "notes": ["Spin–orbit coupling, which is left out, splits a partly filled f shell, and may change the gap and this spectrum markedly.", "The onsets share the error of HSE06's gap. We have no test on such magnets, and in our tests on four magnetic dioxides of actinides HSE06 missed the measured gap by 0.3 eV on average.", "Coordinates of k are in the reciprocal axes of the conventional cell.", "The remaining notes are on the crystal's structure and ground state.", "A partly filled 5f shell has several states in r²SCAN, and a calculation can end in one that is up to 0.1 eV per atom above the lowest, with another gap and another ranking of the magnetic orders.", "The ground state's moments on neptunium are the spins alone, without the orbital moments that spin–orbit coupling brings. The real moments on neptunium, and their order, may be quite different, or they may vanish.", "r²SCAN puts the filled 5f levels of neptunium too high and the empty ones too low, so the real gap may be much wider than r²SCAN's, as it was by 1.5 to 2 eV in our tests of three dioxides.", "With spin–orbit coupling a gap in r²SCAN+rVV10 is usually too narrow, so it needn't be nearer the real one than the gap without.", "r²SCAN+rVV10 can choose the wrong magnetic order, or give one to a crystal that really has none."], "caution": "Some of these results are doubtful; see the notes after them.", "structure": {"cell": {"a": 8.526, "b": 12.101, "c": 9.698, "beta": 109.55}, "sites": [["Li", "4e", 0, 0.3141, 0.25], ["Tl", "4e", 0, 0.6331, 0.25], ["Np", "4a", 0, 0, 0], ["Cl", "4e", 0, 0.8956, 0.25], ["Cl", "8f", 0.1234, 0.1987, 0.1221], ["Cl", "8f", 0.1801, 0.4251, 0.4446]], "relaxed_in": "r²SCAN+rVV10", "starting_structure": "a calculated one from the Alexandria database"}, "values": {"refractive_index_at_long_wavelengths": 1.74, "electronic_permittivity": 3.04, "refractive_index_at_589_nm": 1.77, "refractive_index_at_589_nm_by_polarisation": {"at 13° from c": 1.73, "at 33° from a": 1.79, "along b": 1.8}, "birefringence_at_long_wavelengths": 0.061, "birefringence_at_589_nm": 0.067, "abbe_number": 37, "onset_of_direct_absorption_at_1_per_μm_eV": 4.57, "onset_above_band_gap_eV": 0.78, "onset_of_direct_absorption_at_10_per_μm_eV": 5.21, "direct_absorption_at_589_nm_per_μm": 0, "efficiency_of_an_ideal_solar_cell_0.5_μm_thick_by_direct_absorption_percent": 0.0}, "ground_state": {"method": "r²SCAN+rVV10", "program": "dft", "energy_above_hull_meV_per_atom": 80, "magnetic_order": "antiferromagnetic", "kind_of_order_is_decided_in_this_method": false}, "notes_on_the_results": {"notes": ["Every transition is moved up by 1.91 eV, which makes the least direct gap 3.80 eV, as in HSE06. That is also its band gap, to within 0.02 eV.", "The transition across r²SCAN+rVV10's least direct gap, at the zone-boundary point k = (0, 0, 0.5), is forbidden or nearly so: its Kane energy 2|p|²/m is under 0.01 eV. No transition at that point up to 3.0 eV higher has a mean Kane energy of 1 eV.", "Direct absorption that is under 1 per μm, but can still matter in a thick piece, begins at the least direct gap of 3.80 eV.", "Some polarisation reaches 1 per μm at 4.55 eV, and at 4.70 eV all of them do, a spread of 0.15 eV. The first polarisation lies along b and the last at 38° from c, 90° apart.", "Up to 11 eV, the mean ε₂, smoothed by 0.1 eV, has peaks of 1.2 at 5.4 eV and 6.2 at 8.6 eV.", "The shift exceeds the gap that it corrects, so the strength of the absorption near the edge is uncertain. Where that absorption is strong, the index is uncertain too, even at long wavelengths. In a magnet one shift for all transitions is crude, and those within an ion's own shell, which colour many such crystals, are missing. With Tl and Np, spin–orbit coupling could lower the edge by anything from almost nothing to about 1.2 eV, and no value from this spectrum is corrected for that. If p, d or f levels of Tl and Np form a band edge, spin–orbit coupling mixes them, which can brighten a weak or forbidden transition, though not one that parity forbids, and can shrink the spread between polarisations. r²SCAN+rVV10 misplaces the f levels of Np, so the transitions from or to them are unreliable.", "The remaining notes are on the crystal's structure and ground state.", "The magnetic order is undecided, since the lowest states are too close to rank with confidence.", "The gap depends on the order: in r²SCAN+rVV10 and on the same k-points, another state, with a net moment of 4.0 μB per formula unit, has a gap that is 0.10 eV narrower."]}, "run_times": {"this_property": ["HSE06 single point with band energies, 2 runs (16 atoms, 18 k-points, spin-polarised): 15 min (bands at 5 k-points) and 19 min (bands at 7 k-points) on 16 vCPUs (Intel Xeon).", "PBEsol+U single point, 2 runs (16 atoms, 9 k-points, spin-polarised): 17 s to 3.1 min each on 4 vCPUs (Intel Xeon).", "PBEsol+U search for the lowest filling of the orbitals (16 atoms, 9 k-points, spin-polarised, light settings): 3.7 min on 4 vCPUs (Intel Xeon).", "r²SCAN+rVV10 single point with independent-particle optics, with its SCF unconverged (16 atoms, 100 k-points, 107 empty bands, spin-polarised): 9.6 min on 16 vCPUs (Intel Xeon).", "r²SCAN+rVV10 single point with independent-particle optics (16 atoms, 100 k-points, 107 empty bands, k·p interpolation between the k-points, spin-polarised): 19 min on 32 vCPUs (Intel Xeon).", "r²SCAN+rVV10 single point with independent-particle optics (16 atoms, 100 k-points, 1 k-point for the optics, 54 empty bands, spin-polarised): 14 min on 16 vCPUs (Intel Xeon).", "Together these used 26 vCPU-hours."]}}